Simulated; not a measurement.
{"formula": "HfNi", "space_group": "Cmcm", "property": "electron–phonon coupling and superconductivity", "method": {"name": "Harmonic phonons and their coupling to the electrons by linear response in r²SCAN, without spin–orbit coupling, and then the isotropic Eliashberg equations, with an assumed μ* of 0.13, the conventional value (arXiv:cond-mat/9604124), which we take at the phonons' root mean square energy", "program": "dft", "known_error": "In our tests on 39 superconductors it gave 0.3 to 5.5 times the measured transition temperature, and typically 1.3 times, on 20 its λ was typically 1.5 times the value inferred from experiment, and a few metals that hardly superconduct, or don't, got transitions of up to 12 K."}, "notes": ["The mesh of phonons stands for a supercell 18 Å wide. The electrons' smearing of 0.4 eV, with which the phonons were calculated, can hide a weak charge-density wave. For the sums over the Fermi surface, the phonons and their coupling were interpolated onto a much denser mesh.", "The anisotropic transition temperature is from equations that let the gap vary over the Fermi surface, and follow the density of states away from the Fermi level.", "A transition temperature of zero means that none was found down to 0.1 K."], "caution": "Some of these results are doubtful; see the notes after them.", "structure": {"cell": {"a": 3.214, "b": 9.832, "c": 4.046}, "sites": [["Hf", "4c", 0, 0.1395, 0.25], ["Ni", "4c", 0, 0.4163, 0.25]], "relaxed_in": "r²SCAN", "starting_structure": "a calculated one from the Materials Project"}, "values": {"electron_phonon_coupling_lambda": 0.37, "lambda_by_the_element_that_moves": {"Hf": 0.25, "Ni": 0.11}, "three_lowest_branches_share_of_lambda_percent": 52, "most_strongly_coupled_share_of_the_zone_that_gives_half_of_lambda_percent": 38, "superconducting_temperature_K": 0.0, "superconducting_temperature_at_other_mu_star_K": {"0.10": 0.26, "0.16": 0}, "superconducting_temperature_anisotropic_K": 0.18, "sommerfeld_coefficient_with_phonon_enhancement_mJ_per_K2_per_mol_of_formula_units": 3.4, "states_of_both_spins_at_fermi_level_per_eV_per_atom": 0.53, "plasma_energy_eV": 3.9, "root_mean_square_fermi_speed_1e6_m_per_s": 0.42, "coupling_weighted_logarithmic_mean_phonon_energy_meV": 11, "coupling_weighted_root_mean_square_phonon_energy_meV": 15, "lambda_times_mean_square_phonon_energy_meV2": 80, "phonon_energy_below_which_half_of_lambda_lies_meV": 12, "highest_phonon_energy_meV": 30}, "ground_state": {"method": "r²SCAN", "program": "dft", "energy_above_hull_meV_per_atom": 0, "magnetic_order": "none"}, "notes_on_the_results": {"notes": ["The density of states is averaged over much less than 0.1 eV, and a mean over that range differs from it.", "With an eighth of the points on the mesh for the Fermi surface, λ comes out 1% higher. The full mesh's density of states is within 3% of the converged one. There were 4 runs, in which the phonons' mesh, the k-points and the Fermi surface's mesh stood for supercells of the following widths. At 12, 36 and 97 Å, some phonons came out imaginary between the calculated wavevectors, and λ was 0.37. At 14, 28 and 110 Å, the same happened. At 16, 32 and 96 Å, λ was 0.37. The run at 18, 37 and 110 Å gave this result. Since another run had very soft or imaginary phonons, the crystal may be nearly unstable, and the result is rougher than usual."]}, "run_times": {"this_property": ["r²SCAN single point (4 atoms, 144 k-points): 6 s on 4 vCPUs (AMD EPYC).", "r²SCAN relaxation (4 atoms, 576 k-points, 4 steps): 15 s on 4 vCPUs (AMD EPYC).", "r²SCAN relaxation (4 atoms, 3,300 k-points, 5 steps): 19 s on 16 vCPUs (AMD EPYC).", "r²SCAN DFPT electron–phonon coupling with its ground state, Boltzmann resistivity and Eliashberg equations, 4 runs (4 atoms): from 6.9 min (288 k-points, 36-point q-mesh, 18,432-point fine k- and q-mesh) to 24 min (576 k-points, 72-point q-mesh, 15,552-point fine k- and q-mesh) on 60 vCPUs (Intel Xeon), summing to 48 min.", "Together these used 48 vCPU-hours."]}}